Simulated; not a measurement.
{"material": "amorphous SiO₂/largely crystalline HfO₂ with an oxide layer of 75% Ge and 25% Zr", "family": "dipole layers between amorphous silica and largely crystalline hafnia", "design": {"dopant": "Zr", "codopant": "Ge", "share": 75}, "added_cations_1e14_per_cm2": {"Ge": 5.44, "Zr": 1.81}, "method": "Learned potentials made this structure. NEP89 quenched the two films, and PET-MAD relaxed them, and then, with every mass set to 25 u, melted the middle of the stack at 5000 K, held it at 3200 K for 4.5 ps, cooled it to 1400 K in 9 ps and then to 100 K, and relaxed it. r²SCAN at 500 eV (PAW, Γ point, dipole correction) then relaxed it for up to 12 steps, towards 0.12 eV/Å. Atoms tagged 0 stayed where the potentials put them, and those tagged 2 moved as one body. The undoped stacks' and crystalline oxides' values were calculated beforehand in the DFT code, with the same PAW files. A threshold shift is the vacuum step of a blank, which is the same stack with a layer of HfO₂, less this stack's.", "check_against_measurements": "This method missed its check: for six elements, differences between mean shifts were 0.32 V off, where 0.25 was allowed and predicting no change gives 0.44. That supports a large change's direction, and not its size. The other quantities are unchecked. No measured shift was compared for Ge. No measured shift was compared for Zr.", "limits": "There is no silicon channel, gate metal or fixed charge, and the layer was put at the interface by hand. The potentials have no explicit long-range electrostatics. PET-MAD's energies favour large dipoles more than r²SCAN's do, so it probably exaggerates differences between layers. The slab's free faces can set its gap. The melt's height is fixed by an assumed volume for each oxide, which the added thickness mostly repeats.", "note": "This is one small glass. Its step scatters from glass to glass by 0.6 to 1.2 V, depending on the layer, so only the mean of many is a prediction. A state's shares are as the DFT code divides it among the atoms, and another division would give other shares.", "zero_of_the_shifts": "The blank only adds HfO₂ to HfO₂, which should shift nothing, yet its vacuum step lies 0.26 ± 0.05 V from that of the stack with no layer, for an unknown cause. So the zero of these shifts is unsure by about that much, and those from the blank were mostly more negative than the measured ones. This layer's mean shift is negative from the blank and positive from the stack with no layer, so the calculation doesn't show which way it moves a threshold.", "threshold_shift_of_all_cells_V": {"mean": -0.076, "standard_error": 0.07, "cells": 124, "mean_from_the_stack_with_no_layer": 0.179}, "r2SCAN": {"vacuum_step_hafnia_less_silica_eV": -2.521, "slab_gap_eV": 3.894, "highest_filled_state_shares": {"O": 0.96, "Si": 0.03, "Hf": 0.01, "Ge": 0.0, "Zr": 0.0}, "lowest_empty_state_shares": {"O": 0.42, "Si": 0.0, "Hf": 0.55, "Ge": 0.02, "Zr": 0.01}, "threshold_shift_V": 1.431, "largest_force_left_eV_per_angstrom": 0.101, "dopants": {"Ge": {"effective_coordination_number": 4.1, "oxygen_bond_angstrom": 1.775, "share_of_its_oxygens_on_Si": 0.0, "share_of_its_oxygens_on_Hf": 0.86}, "Zr": {"effective_coordination_number": 4.77, "oxygen_bond_angstrom": 2.03, "share_of_its_oxygens_on_Si": 0.0, "share_of_its_oxygens_on_Hf": 0.9}}, "Si_O_Si_bridges": 47, "oxygens_on_one_Si": 2, "O_O_bonds": 0}, "structure_from_the_learned_potentials": {"cell_angstrom": [10.5, 10.5, 29.0], "elements": "O O O Si O O Si Si O O O O O O Si O O Si Si O O O Si O O Si Si Si Si O O O Si Si O O O O O O O O O Si O Si O O O O O O Si Si Si O Si O Si O Si O O Si O Si Si O O O O O O O Hf Hf O O O Hf O O O Hf O Hf Hf O O O O Hf O Hf O O Hf O Hf O Hf O O Hf O Hf O O O O O O Hf O O O O Hf Hf Hf O O O O O Hf O Hf O O O Hf Hf Hf O O Hf O Hf O O O O O Ge O O Ge Ge Ge Ge O O O Zr O O O O O O Zr O O O Ge O O", "tags": "010101000100110001111001111100000010100001110011001100111000000011110011212111122111122221111111211112222122122221112211222111121211211221221121111111111111111111111111", "positions_angstrom": [[1.491, 1.993, 8.663], [2.187, 4.341, 10.066], [9.067, 2.102, 5.157], [4.826, 9.186, 11.484], [9.126, 8.83, 7.314], [6.584, 0.781, 15.956], [10.117, 4.784, 8.039], [3.852, 3.66, 6.326], [1.049, 8.034, 7.381], [4.972, 8.443, 10.051], [8.272, 7.332, 5.314], [5.706, 0.946, 7.884], [7.473, 2.159, 9.556], [0.231, 10.17, 8.773], [5.2, 6.271, 6.94], [8.322, 10.027, 5.119], [3.523, 3.583, 7.886], [0.725, 0.923, 9.626], [2.036, 4.645, 11.663], [0.455, 4.48, 12.02], [8.873, 8.967, 11.566], [2.605, 4.09, 5.414], [10.39, 8.672, 8.317], [1.796, 0.342, 10.695], [9.168, 6.31, 11.523], [8.489, 2.11, 10.829], [7.602, 9.916, 11.272], [9.619, 4.788, 11.181], [1.323, 4.971, 5.788], [8.034, 4.657, 5.511], [4.728, 7.453, 5.935], [4.507, 6.543, 8.388], [7.152, 0.854, 8.635], [3.943, 8.838, 6.23], [2.509, 7.696, 9.888], [4.949, 4.838, 6.236], [9.973, 4.716, 9.606], [9.481, 3.463, 7.335], [6.614, 1.457, 5.438], [8.233, 0.871, 7.416], [0.058, 4.29, 5.049], [7.329, 10.085, 9.652], [2.546, 6.137, 11.997], [3.869, 7.881, 9.028], [1.112, 4.947, 7.416], [1.286, 8.006, 5.769], [9.984, 1.668, 10.357], [3.506, 2.261, 10.318], [4.82, 10.1, 5.804], [6.773, 6.34, 7.202], [8.551, 3.598, 11.492], [10.069, 7.734, 9.569], [9.26, 3.594, 5.717], [5.319, 1.043, 6.294], [2.677, 3.058, 9.173], [3.837, 1.688, 15.431], [3.093, 1.079, 11.37], [9.29, 6.03, 7.399], [9.034, 8.709, 5.69], [0.013, 8.662, 5.041], [8.076, 6.075, 6.318], [2.578, 8.879, 5.38], [1.52, 6.485, 5.291], [8.101, 0.973, 5.793], [6.354, 9.205, 12.036], [2.33, 7.64, 11.504], [9.843, 7.753, 11.169], [0.793, 8.027, 11.878], [3.565, 8.89, 7.809], [4.25, 2.17, 5.898], [4.454, 0.224, 11.295], [7.933, 0.926, 11.816], [6.888, 5.379, 23.253], [9.86, 9.608, 15.123], [4.175, 5.616, 23.353], [4.13, 5.682, 19.575], [3.99, 7.537, 15.57], [1.811, 10.181, 16.228], [1.372, 7.126, 16.176], [4.292, 1.713, 23.392], [8.199, 0.264, 23.395], [2.821, 3.796, 12.742], [4.896, 2.045, 18.073], [9.238, 5.304, 19.675], [5.889, 0.042, 19.869], [6.957, 7.306, 22.567], [1.393, 3.572, 21.784], [5.254, 7.329, 23.786], [10.473, 3.496, 23.372], [8.11, 6.994, 19.006], [7.442, 4.18, 20.032], [1.681, 0.226, 18.276], [4.944, 7.466, 19.465], [2.984, 5.848, 15.859], [8.272, 1.342, 21.034], [5.879, 5.61, 18.043], [9.55, 9.086, 23.188], [2.935, 0.876, 19.818], [0.358, 3.54, 17.095], [9.686, 6.331, 14.494], [1.392, 7.047, 18.481], [8.016, 8.064, 23.959], [8.302, 6.189, 21.422], [9.166, 5.116, 22.947], [5.683, 1.963, 21.959], [4.321, 9.283, 19.624], [2.706, 2.123, 22.311], [4.886, 5.403, 21.538], [0.141, 5.424, 18.051], [2.321, 5.029, 22.79], [2.97, 0.005, 23.552], [8.475, 9.02, 21.478], [6.377, 3.885, 21.805], [2.434, 6.529, 20.294], [3.205, 9.354, 21.297], [0.259, 10.349, 19.71], [10.249, 6.776, 23.433], [4.165, 8.943, 23.022], [6.33, 3.499, 18.249], [6.448, 0.223, 17.845], [4.623, 3.663, 23.867], [5.483, 0.024, 23.513], [8.01, 3.303, 22.851], [7.569, 1.952, 18.335], [2.461, 3.748, 20.034], [9.272, 1.435, 19.303], [2.4, 8.844, 18.649], [9.377, 1.808, 22.729], [0.66, 1.935, 14.902], [0.198, 0.358, 23.34], [4.882, 3.729, 19.732], [10.009, 7.747, 15.854], [6.819, 0.123, 21.887], [2.518, 2.689, 14.332], [9.252, 3.947, 16.025], [2.869, 7.356, 23.248], [1.679, 0.227, 21.819], [4.846, 10.049, 14.301], [1.285, 6.834, 22.041], [5.79, 8.777, 21.619], [0.304, 1.872, 21.209], [10.459, 4.975, 21.307], [0.827, 8.802, 22.155], [8.097, 6.621, 16.402], [6.873, 7.025, 17.718], [4.368, 10.045, 17.631], [4.246, 4.57, 14.911], [5.883, 3.986, 14.726], [3.449, 2.518, 19.111], [5.393, 1.153, 14.76], [0.269, 0.459, 15.684], [2.088, 2.281, 17.878], [10.294, 8.298, 17.792], [6.516, 3.694, 16.303], [9.267, 8.676, 19.549], [10.376, 1.166, 17.326], [0.048, 7.144, 20.109], [2.697, 1.28, 12.91], [7.14, 5.054, 14.099], [3.012, 5.782, 17.833], [3.533, 8.484, 12.228], [3.762, 9.427, 15.82], [8.318, 10.152, 18.639], [9.818, 3.343, 18.962], [6.499, 8.647, 17.351], [8.492, 5.272, 15.191], [1.706, 4.223, 15.716], [5.862, 2.512, 13.747]]}, "structure_after_r2SCAN": {"cell_angstrom": [10.5, 10.5, 29.0], "elements": "O O O Si O O Si Si O O O O O O Si O O Si Si O O O Si O O Si Si Si Si O O O Si Si O O O O O O O O O Si O Si O O O O O O Si Si Si O Si O Si O Si O O Si O Si Si O O O O O O O Hf Hf O O O Hf O O O Hf O Hf Hf O O O O Hf O Hf O O Hf O Hf O Hf O O Hf O Hf O O O O O O Hf O O O O Hf Hf Hf O O O O O Hf O Hf O O O Hf Hf Hf O O Hf O Hf O O O O O Ge O O Ge Ge Ge Ge O O O Zr O O O O O O Zr O O O Ge O O", "tags": "010101000100110001111001111100000010100001110011001100111000000011110011212111122111122221111111211112222122122221112211222111121211211221221121111111111111111111111111", "positions_angstrom": [[1.491, 1.993, 8.663], [2.223, 4.354, 10.051], [9.067, 2.102, 5.157], [4.87, 9.163, 11.44], [9.126, 8.83, 7.314], [7.058, 0.601, 15.863], [10.117, 4.784, 8.039], [3.852, 3.66, 6.326], [1.049, 8.034, 7.381], [5.005, 8.382, 10.036], [8.272, 7.332, 5.314], [5.706, 0.946, 7.884], [7.458, 2.151, 9.574], [0.269, 10.147, 8.825], [5.2, 6.271, 6.94], [8.322, 10.027, 5.119], [3.523, 3.583, 7.886], [0.74, 0.93, 9.646], [2.095, 4.65, 11.648], [0.528, 4.383, 12.011], [8.897, 8.937, 11.554], [2.605, 4.09, 5.414], [10.39, 8.672, 8.317], [1.798, 0.426, 10.771], [9.281, 6.281, 11.565], [8.494, 2.098, 10.83], [7.638, 9.89, 11.239], [9.685, 4.749, 11.192], [1.323, 4.971, 5.788], [8.034, 4.657, 5.511], [4.728, 7.453, 5.935], [4.507, 6.543, 8.388], [7.152, 0.854, 8.635], [3.943, 8.838, 6.23], [2.521, 7.724, 9.89], [4.949, 4.838, 6.236], [10.0, 4.705, 9.611], [9.481, 3.463, 7.335], [6.614, 1.457, 5.438], [8.233, 0.871, 7.416], [0.058, 4.29, 5.049], [7.356, 10.071, 9.628], [2.522, 6.166, 11.992], [3.875, 7.876, 9.017], [1.112, 4.947, 7.416], [1.286, 8.006, 5.769], [9.98, 1.665, 10.339], [3.552, 2.275, 10.283], [4.82, 10.1, 5.804], [6.773, 6.34, 7.202], [8.591, 3.58, 11.501], [10.082, 7.714, 9.563], [9.26, 3.594, 5.717], [5.319, 1.043, 6.294], [2.683, 3.061, 9.161], [4.421, 1.794, 15.34], [3.185, 1.089, 11.334], [9.29, 6.03, 7.399], [9.034, 8.709, 5.69], [0.013, 8.662, 5.041], [8.076, 6.075, 6.318], [2.578, 8.879, 5.38], [1.52, 6.485, 5.291], [8.101, 0.973, 5.793], [6.393, 9.169, 11.99], [2.349, 7.672, 11.5], [9.888, 7.741, 11.163], [0.824, 8.092, 11.871], [3.565, 8.89, 7.809], [4.25, 2.17, 5.898], [4.501, 0.183, 11.144], [7.966, 0.89, 11.806], [7.492, 5.245, 23.173], [10.487, 9.565, 15.03], [4.78, 5.482, 23.273], [4.721, 5.537, 19.502], [4.671, 7.447, 15.512], [2.426, 10.098, 16.151], [2.005, 7.074, 16.074], [4.897, 1.58, 23.313], [8.804, 0.131, 23.315], [3.008, 3.856, 12.673], [5.506, 1.917, 18.008], [9.846, 5.183, 19.589], [6.479, -0.083, 19.798], [7.562, 7.173, 22.487], [1.998, 3.438, 21.704], [5.858, 7.195, 23.706], [11.078, 3.363, 23.292], [8.724, 6.886, 18.926], [8.047, 4.043, 19.957], [2.301, 0.093, 18.22], [5.538, 7.31, 19.437], [3.595, 5.805, 15.772], [8.874, 1.208, 20.955], [6.513, 5.49, 17.965], [10.154, 8.953, 23.108], [3.533, 0.761, 19.767], [0.939, 3.403, 16.99], [10.292, 6.271, 14.421], [1.994, 6.912, 18.406], [8.621, 7.931, 23.88], [8.907, 6.055, 21.342], [9.77, 4.982, 22.867], [6.287, 1.829, 21.88], [4.928, 9.131, 19.552], [3.311, 1.989, 22.231], [5.49, 5.27, 21.458], [0.757, 5.312, 17.981], [2.926, 4.895, 22.71], [3.575, -0.128, 23.472], [9.079, 8.886, 21.398], [6.982, 3.751, 21.725], [3.026, 6.383, 20.219], [3.81, 9.224, 21.221], [0.87, 10.214, 19.66], [10.853, 6.642, 23.353], [4.77, 8.809, 22.942], [6.929, 3.373, 18.148], [7.024, 0.118, 17.783], [5.227, 3.53, 23.787], [6.088, -0.11, 23.433], [8.615, 3.17, 22.771], [8.177, 1.832, 18.216], [3.073, 3.638, 19.962], [9.87, 1.314, 19.216], [2.996, 8.711, 18.598], [9.982, 1.674, 22.65], [1.229, 1.985, 15.064], [0.802, 0.225, 23.26], [5.488, 3.598, 19.647], [10.643, 7.698, 15.756], [7.424, -0.01, 21.807], [3.042, 2.747, 14.282], [9.798, 3.915, 15.99], [3.473, 7.223, 23.168], [2.284, 0.093, 21.739], [5.25, 10.072, 14.189], [1.89, 6.7, 21.961], [6.395, 8.644, 21.54], [0.902, 1.751, 21.13], [11.059, 4.838, 21.224], [1.432, 8.669, 22.076], [8.696, 6.594, 16.317], [7.48, 6.923, 17.648], [4.906, 9.968, 17.587], [4.784, 4.534, 14.687], [6.432, 3.932, 14.612], [4.049, 2.39, 19.039], [5.912, 1.132, 14.678], [0.892, 0.395, 15.639], [2.691, 2.162, 17.814], [10.904, 8.187, 17.704], [6.984, 3.555, 16.199], [9.887, 8.568, 19.474], [10.981, 0.995, 17.311], [0.648, 7.02, 20.033], [2.984, 1.296, 12.915], [7.704, 5.023, 14.066], [3.649, 5.706, 17.741], [3.57, 8.501, 12.226], [4.373, 9.321, 15.762], [8.906, 10.023, 18.567], [10.408, 3.222, 18.866], [6.994, 8.534, 17.356], [9.08, 5.239, 15.124], [2.29, 4.207, 15.7], [6.453, 2.452, 13.643]]}, "run_times": ["melt and quench of 2 cells with the learned potential PET-MAD, 64 runs (168 atoms): 2,061 to 5,232 s each on 4 vCPUs (AMD EPYC, Intel Xeon).", "r²SCAN relaxation, 128 runs (168 atoms): 105 to 713 s each on 16 vCPUs (AMD EPYC, Intel Xeon).", "HSE06 single point, 3 runs (168 atoms): 410 to 518 s each on 16 vCPUs (AMD EPYC)."]}